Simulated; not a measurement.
{"formula": "Sr2SiO4", "space_group": "P2_1/c", "property": "core-level shift in X-ray photoemission", "of": {"line": "Sr 3d", "reference": "strontium, in space group 225"}, "method": {"name": "r²SCAN without spin–orbit coupling, with a core electron taken out of one atom in a supercell of 56 atoms, and the valence electrons relaxed (ΔSCF). Our own script subtracts the reference crystal's result", "program": "VASP 6.6.1, with our DFT code and pydefect 0.10.1 for a charged supercell's images", "known_error": "In our tests on 16 lines of oxides with a gap, 11 shifts were 0.4 to 1.5 eV above the measured ones, by 1.1 on average, and the others, which were Ti's and those of the narrow-gap Bi₂O₂Se, were up to 0.8 below them."}, "notes": ["The hole leaves the supercell charged. The screening part includes a correction of +0.72 eV for its periodic images, with the electrons' permittivity of 3.0 to 3.1 that our DFT code gives in r²SCAN.", "Counted from the valence band's top, as the known error's measurements of such crystals are too, a shift tells as much of that top as of the atom's charge. Counted from the Fermi level, as most spectra are, the line would lie higher by up to that top's real distance from the conduction band. The top is r²SCAN's, whose error differs between kinds of state, so a small shift between two crystals with unlike tops may be the functional's.", "The sites of Sr are numbered as the structure lists them, and a value without a site is the mean over its atoms.", "A positive shift is a higher binding energy than the reference's. The initial-state part is from the level's depth in the ground state, and the screening part is positive where the hole is screened less well than in the reference. Satellites, vibrations and surfaces are left out.", "The level's depth is from the crystal's own cell, and the screening part from two runs of the supercell with the same settings, with the hole and without. There the hole's atom is a species of its own, and the others may have softer PAW files.", "The reference was calculated at its measured structure.", "The remaining notes are on the crystal's structure and ground state.", "The gap in r²SCAN is typically 20 to 30% too narrow, by our tests."], "structure": {"cell": {"a": 5.672, "b": 7.089, "c": 11.007, "beta": 117.84}, "sites": [["Sr", "4e", 0.0296, 0.0004, 0.3026], ["Sr", "4e", 0.3135, 0.1579, 0.0767], ["Si", "4e", 0.3394, 0.7212, 0.0812], ["O", "4e", 0.155, 0.6773, 0.6411], ["O", "4e", 0.2428, 0.6817, 0.4291], ["O", "4e", 0.2908, 0.0042, 0.5699], ["O", "4e", 0.3459, 0.2307, 0.8222]], "relaxed_in": "r²SCAN", "starting_structure": "a calculated one from the Materials Project"}, "values": {"binding_energy_from_the_valence_band_top_eV": 131.43, "binding_energy_shift_eV": -2.77, "initial_state_part_eV": -4.76, "screening_part_eV": 1.98, "binding_energy_from_the_valence_band_top_by_site_eV": {"Sr1": 131.09, "Sr2": 131.77}, "binding_energy_shift_by_site_eV": {"Sr1": -3.11, "Sr2": -2.43}, "initial_state_part_by_site_eV": {"Sr1": -5.12, "Sr2": -4.4}, "screening_part_by_site_eV": {"Sr1": 2.01, "Sr2": 1.96}, "counted_from": "the valence band's top", "reference_counted_from": "the Fermi level"}, "ground_state": {"method": "r²SCAN", "program": "our DFT code", "energy_above_hull_meV_per_atom": 0, "magnetic_order": "none"}, "run_times": {"this_property": ["Our DFT code, r²SCAN DFPT permittivity and Born charges with their ground state (28 atoms, 24 k-points, further k-points of its own for the field's response): 14 s on 16 vCPUs (AMD EPYC).", "pydefect, image-charge correction: 1 s on 4 vCPUs (AMD EPYC).", "Its runs, timed or not, include those on its reference."]}}